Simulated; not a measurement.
{"material": "amorphous Sr₀.₈Al₀.₂O₁.₁ on 4H-SiC", "family": "amorphous insulators on GaN and silicon carbide", "design": {"channel": "4H-SiC", "host": "Sr", "guest": "Al", "share": 0.2, "nitrogen": 0}, "what": "one periodic stack of amorphous Sr₀.₈Al₀.₂O₁.₁ and 4H-SiC(0001), with two interfaces", "formula": "Al10Sr40C120H24O67Si120", "method": "Quenched from the melt with the learned potential PET-MAD, and partly relaxed in r²SCAN with the channel's inner planes held. The barriers use this stack's line-up, HSE06 edges for the channel, and dielectric-dependent PBE0 edges for the vibrating glass. The channel is two mirrored halves, whose backs are capped with hydrogen and face each other across a gap.", "check_against_measurements": {"summary": "Barriers for holes were compared with 18 photoemission values from three groups, mostly of simple oxides on GaN. A change of insulator within one group's values was 0.63 eV off, against 1.03 eV for predicting no change, but among the metal oxides alone it was hardly better than predicting no change. Barriers for electrons failed the same check (1.6 eV off, no better than no change), and oxynitrides, the interface's own dipole and the other properties are unchecked.", "properties": {"barrier for holes": {"bar": "missed, with an error in a change of 0.63 eV, where 0.5 was allowed and predicting no change gives 1.03", "least_change_taken_as_resolved": "0.65 eV"}}, "failed": {"barrier for electrons": "an error in a change of 1.63 eV, against a bar of 0.50 and 1.60 for predicting no change"}}, "known_limit": "Against 12 measured cases on GaN and SiC, ten of this method's conduction edges were within about 0.8 eV, as often high as low. MgO's was about 3 eV too low, and that of an oxide of Al and Ti 1.5 eV too high. So a change in the barrier for electrons between insulators was no better than predicting none.", "caveats": ["By our own rule, a cell is partly crystallised if its cations' strongest Bragg peak is over half a perfect crystal's. Glassy ones have 0.15 to 0.4 of it, and some lie between.", "The hybrid's gaps of these glasses can miss those of real films by about 2 eV either way. Silica's is 9.9 eV against a measured 8.9 (Afanas'ev and Stesmans, 2000), and MgO's barriers on GaN are 2.3 eV for holes and 0.1 for electrons, against a measured 1.2 and 2.8 (Supardan and colleagues, 2019)."], "quench_ps": 13.8, "partly_crystallised": false, "strongest_bragg_peak_of_the_cations": 0.237, "barriers_ev": {"electrons": -0.561, "holes": 2.396}, "r2scan_gap_at_one_k_point_ev": 0.168, "largest_force_left_ev_angstrom": 0.187, "structure_from_learned_potential": {"lattice_angstrom": [[9.228, 5.328, 0.0], [-9.228, 5.328, 0.0], [0.0, 0.0, 51.01]], "sites_fractional": [["Si", 0.0002, 0.502, 0.5295], ["Si", 0.1681, 0.8389, 0.5384], ["Si", 0.998, 0.0, 0.5385], ["Si", 0.1698, 0.3424, 0.5388], ["Si", 0.3379, 0.6661, 0.5388], ["Si", 0.3304, 0.1688, 0.5396], ["Si", 0.498, 0.4981, 0.5379], ["Si", 0.6656, 0.8321, 0.5286], ["Si", 0.5056, 0.002, 0.5391], ["Si", 0.6641, 0.3294, 0.5389], ["Si", 0.837, 0.6725, 0.5373], ["Si", 0.8334, 0.1719, 0.5374], ["C", 0.17, 0.6695, 0.5258], ["C", 0.3368, 0.0028, 0.5262], ["C", 0.1638, 0.1695, 0.5261], ["C", 0.3351, 0.5023, 0.5246], ["C", 0.4986, 0.8334, 0.5245], ["C", 0.4996, 0.3326, 0.5256], ["C", 0.667, 0.6655, 0.5242], ["C", 0.8327, 0.0021, 0.5248], ["C", 0.6671, 0.1675, 0.5247], ["C", 0.8317, 0.5008, 0.5251], ["C", 0.0021, 0.8371, 0.5246], ["C", 0.0012, 0.3354, 0.5242], ["Si", 0.1681, 0.6678, 0.4877], ["Si", 0.3343, 0.0017, 0.4889], ["Si", 0.167, 0.1673, 0.4889], ["Si", 0.3335, 0.4997, 0.4882], ["Si", 0.4988, 0.8334, 0.4872], ["Si", 0.4989, 0.3319, 0.4887], ["Si", 0.6664, 0.6655, 0.4871], ["Si", 0.8341, 0.0011, 0.4872], ["Si", 0.6657, 0.1667, 0.4882], ["Si", 0.832, 0.4996, 0.4874], ["Si", 0.0012, 0.835, 0.4881], ["Si", 0.0003, 0.333, 0.4872], ["C", 0.1667, 0.5, 0.4756], ["C", 0.3333, 0.8333, 0.4756], ["C", 0.1667, 1.0, 0.4756], ["C", 0.3333, 0.3333, 0.4756], ["C", 0.5, 0.6667, 0.4756], ["C", 0.5, 0.1667, 0.4756], ["C", 0.6667, 0.5, 0.4756], ["C", 0.8333, 0.8333, 0.4756], ["C", 0.6667, 1.0, 0.4756], ["C", 0.8333, 0.3333, 0.4756], ["C", 0.0, 0.6667, 0.4756], ["C", 0.0, 0.1667, 0.4756], ["Si", 0.1667, 0.5, 0.4385], ["Si", 0.3333, 0.8333, 0.4385], ["Si", 0.1667, 1.0, 0.4385], ["Si", 0.3333, 0.3333, 0.4385], ["Si", 0.5, 0.6667, 0.4385], ["Si", 0.5, 0.1667, 0.4385], ["Si", 0.6667, 0.5, 0.4385], ["Si", 0.8333, 0.8333, 0.4385], ["Si", 0.6667, 1.0, 0.4385], ["Si", 0.8333, 0.3333, 0.4385], ["Si", 0.0, 0.6667, 0.4385], ["Si", 0.0, 0.1667, 0.4385], ["C", 0.1667, 0.6667, 0.4262], ["C", 0.3333, 0.0, 0.4262], ["C", 0.1667, 0.1667, 0.4262], ["C", 0.3333, 0.5, 0.4262], ["C", 0.5, 0.8333, 0.4262], ["C", 0.5, 0.3333, 0.4262], ["C", 0.6667, 0.6667, 0.4262], ["C", 0.8333, 0.0, 0.4262], ["C", 0.6667, 0.1667, 0.4262], ["C", 0.8333, 0.5, 0.4262], ["C", 0.0, 0.8333, 0.4262], ["C", 0.0, 0.3333, 0.4262], ["Si", 0.1667, 0.6667, 0.3891], ["Si", 0.3333, 0.0, 0.3891], ["Si", 0.1667, 0.1667, 0.3891], ["Si", 0.3333, 0.5, 0.3891], ["Si", 0.5, 0.8333, 0.3891], ["Si", 0.5, 0.3333, 0.3891], ["Si", 0.6667, 0.6667, 0.3891], ["Si", 0.8333, 0.0, 0.3891], ["Si", 0.6667, 0.1667, 0.3891], ["Si", 0.8333, 0.5, 0.3891], ["Si", 0.0, 0.8333, 0.3891], ["Si", 0.0, 0.3333, 0.3891], ["C", 1.0, 0.5, 0.3769], ["C", 0.1667, 0.8333, 0.3769], ["C", 0.0, 0.0, 0.3769], ["C", 0.1667, 0.3333, 0.3769], ["C", 0.3333, 0.6667, 0.3769], ["C", 0.3333, 0.1667, 0.3769], ["C", 0.5, 0.5, 0.3769], ["C", 0.6667, 0.8333, 0.3769], ["C", 0.5, 1.0, 0.3769], ["C", 0.6667, 0.3333, 0.3769], ["C", 0.8333, 0.6667, 0.3769], ["C", 0.8333, 0.1667, 0.3769], ["Si", 1.0, 0.5, 0.3398], ["Si", 0.1667, 0.8333, 0.3398], ["Si", 0.0, 0.0, 0.3398], ["Si", 0.1667, 0.3333, 0.3398], ["Si", 0.3333, 0.6667, 0.3398], ["Si", 0.3333, 0.1667, 0.3398], ["Si", 0.5, 0.5, 0.3398], ["Si", 0.6667, 0.8333, 0.3398], ["Si", 0.5, 1.0, 0.3398], ["Si", 0.6667, 0.3333, 0.3398], ["Si", 0.8333, 0.6667, 0.3398], ["Si", 0.8333, 0.1667, 0.3398], ["C", 0.1667, 0.6667, 0.3274], ["C", 0.3333, 0.0, 0.3274], ["C", 0.1667, 0.1667, 0.3274], ["C", 0.3333, 0.5, 0.3274], ["C", 0.5, 0.8333, 0.3274], ["C", 0.5, 0.3333, 0.3274], ["C", 0.6667, 0.6667, 0.3274], ["C", 0.8333, 0.0, 0.3274], ["C", 0.6667, 0.1667, 0.3274], ["C", 0.8333, 0.5, 0.3274], ["C", 0.0, 0.8333, 0.3274], ["C", 0.0, 0.3333, 0.3274], ["H", 0.1667, 0.6667, 0.3065], ["H", 0.3333, 0.0, 0.3065], ["H", 0.1667, 0.1667, 0.3065], ["H", 0.3333, 0.5, 0.3065], ["H", 0.5, 0.8333, 0.3065], ["H", 0.5, 0.3333, 0.3065], ["H", 0.6667, 0.6667, 0.3065], ["H", 0.8333, 0.0, 0.3065], ["H", 0.6667, 0.1667, 0.3065], ["H", 0.8333, 0.5, 0.3065], ["H", 0.0, 0.8333, 0.3065], ["H", 0.0, 0.3333, 0.3065], ["Si", 0.0017, 0.5057, 0.9982], ["Si", 0.1755, 0.8389, 0.9984], ["Si", 0.0013, 0.9977, 0.9975], ["Si", 0.1627, 0.3352, 0.9986], ["Si", 0.3309, 0.666, 0.0023], ["Si", 0.3352, 0.1683, 0.9994], ["Si", 0.4908, 0.4981, 0.9991], ["Si", 0.6627, 0.8288, 0.001], ["Si", 0.5025, 0.0005, 0.0018], ["Si", 0.6644, 0.3324, 0.9977], ["Si", 0.8285, 0.6648, 0.998], ["Si", 0.8334, 0.1662, 0.999], ["C", 0.1656, 0.6689, 0.0124], ["C", 0.3364, 0.0032, 0.0127], ["C", 0.1654, 0.1669, 0.0109], ["C", 0.3281, 0.4981, 0.013], ["C", 0.4996, 0.8329, 0.0139], ["C", 0.5007, 0.335, 0.0116], ["C", 0.6633, 0.6635, 0.012], ["C", 0.8336, 0.9982, 0.0112], ["C", 0.6683, 0.1692, 0.0119], ["C", 0.8313, 0.4994, 0.0107], ["C", 0.0007, 0.8318, 0.0105], ["C", 0.9976, 0.3354, 0.0115], ["Si", 0.1657, 0.6669, 0.0492], ["Si", 0.3334, 0.0005, 0.0494], ["Si", 0.1662, 0.1666, 0.0485], ["Si", 0.3321, 0.499, 0.0495], ["Si", 0.5001, 0.8332, 0.0501], ["Si", 0.5005, 0.3337, 0.0487], ["Si", 0.6663, 0.6658, 0.049], ["Si", 0.834, 0.9999, 0.0488], ["Si", 0.6674, 0.168, 0.0491], ["Si", 0.8328, 0.4997, 0.0484], ["Si", 0.0001, 0.833, 0.0483], ["Si", 0.9997, 0.334, 0.0487], ["C", 0.1667, 0.5, 0.0616], ["C", 0.3333, 0.8333, 0.0616], ["C", 0.1667, 1.0, 0.0616], ["C", 0.3333, 0.3333, 0.0616], ["C", 0.5, 0.6667, 0.0616], ["C", 0.5, 0.1667, 0.0616], ["C", 0.6667, 0.5, 0.0616], ["C", 0.8333, 0.8333, 0.0616], ["C", 0.6667, 1.0, 0.0616], ["C", 0.8333, 0.3333, 0.0616], ["C", 0.0, 0.6667, 0.0616], ["C", 0.0, 0.1667, 0.0616], ["Si", 0.1667, 0.5, 0.0987], ["Si", 0.3333, 0.8333, 0.0987], ["Si", 0.1667, 1.0, 0.0987], ["Si", 0.3333, 0.3333, 0.0987], ["Si", 0.5, 0.6667, 0.0987], ["Si", 0.5, 0.1667, 0.0987], ["Si", 0.6667, 0.5, 0.0987], ["Si", 0.8333, 0.8333, 0.0987], ["Si", 0.6667, 1.0, 0.0987], ["Si", 0.8333, 0.3333, 0.0987], ["Si", 0.0, 0.6667, 0.0987], ["Si", 0.0, 0.1667, 0.0987], ["C", 0.1667, 0.6667, 0.1111], ["C", 0.3333, 0.0, 0.1111], ["C", 0.1667, 0.1667, 0.1111], ["C", 0.3333, 0.5, 0.1111], ["C", 0.5, 0.8333, 0.1111], ["C", 0.5, 0.3333, 0.1111], ["C", 0.6667, 0.6667, 0.1111], ["C", 0.8333, 0.0, 0.1111], ["C", 0.6667, 0.1667, 0.1111], ["C", 0.8333, 0.5, 0.1111], ["C", 0.0, 0.8333, 0.1111], ["C", 0.0, 0.3333, 0.1111], ["Si", 0.1667, 0.6667, 0.1481], ["Si", 0.3333, 0.0, 0.1481], ["Si", 0.1667, 0.1667, 0.1481], ["Si", 0.3333, 0.5, 0.1481], ["Si", 0.5, 0.8333, 0.1481], ["Si", 0.5, 0.3333, 0.1481], ["Si", 0.6667, 0.6667, 0.1481], ["Si", 0.8333, 0.0, 0.1481], ["Si", 0.6667, 0.1667, 0.1481], ["Si", 0.8333, 0.5, 0.1481], ["Si", 0.0, 0.8333, 0.1481], ["Si", 0.0, 0.3333, 0.1481], ["C", 1.0, 0.5, 0.1603], ["C", 0.1667, 0.8333, 0.1603], ["C", 0.0, 0.0, 0.1603], ["C", 0.1667, 0.3333, 0.1603], ["C", 0.3333, 0.6667, 0.1603], ["C", 0.3333, 0.1667, 0.1603], ["C", 0.5, 0.5, 0.1603], ["C", 0.6667, 0.8333, 0.1603], ["C", 0.5, 1.0, 0.1603], ["C", 0.6667, 0.3333, 0.1603], ["C", 0.8333, 0.6667, 0.1603], ["C", 0.8333, 0.1667, 0.1603], ["Si", 1.0, 0.5, 0.1974], ["Si", 0.1667, 0.8333, 0.1974], ["Si", 0.0, 0.0, 0.1974], ["Si", 0.1667, 0.3333, 0.1974], ["Si", 0.3333, 0.6667, 0.1974], ["Si", 0.3333, 0.1667, 0.1974], ["Si", 0.5, 0.5, 0.1974], ["Si", 0.6667, 0.8333, 0.1974], ["Si", 0.5, 1.0, 0.1974], ["Si", 0.6667, 0.3333, 0.1974], ["Si", 0.8333, 0.6667, 0.1974], ["Si", 0.8333, 0.1667, 0.1974], ["C", 0.1667, 0.6667, 0.2098], ["C", 0.3333, 0.0, 0.2098], ["C", 0.1667, 0.1667, 0.2098], ["C", 0.3333, 0.5, 0.2098], ["C", 0.5, 0.8333, 0.2098], ["C", 0.5, 0.3333, 0.2098], ["C", 0.6667, 0.6667, 0.2098], ["C", 0.8333, 0.0, 0.2098], ["C", 0.6667, 0.1667, 0.2098], ["C", 0.8333, 0.5, 0.2098], ["C", 0.0, 0.8333, 0.2098], ["C", 0.0, 0.3333, 0.2098], ["H", 0.1667, 0.6667, 0.2308], ["H", 0.3333, 0.0, 0.2308], ["H", 0.1667, 0.1667, 0.2308], ["H", 0.3333, 0.5, 0.2308], ["H", 0.5, 0.8333, 0.2308], ["H", 0.5, 0.3333, 0.2308], ["H", 0.6667, 0.6667, 0.2308], ["H", 0.8333, 0.0, 0.2308], ["H", 0.6667, 0.1667, 0.2308], ["H", 0.8333, 0.5, 0.2308], ["H", 0.0, 0.8333, 0.2308], ["H", 0.0, 0.3333, 0.2308], ["O", 0.215, 0.8751, 0.6271], ["O", 0.1895, 0.0412, 0.7946], ["Sr", 0.5165, 0.1241, 0.7203], ["O", 0.4815, 0.8317, 0.9227], ["Sr", 0.313, 0.3856, 0.8758], ["O", 0.7849, 0.446, 0.6763], ["O", 0.1062, 0.3121, 0.9034], ["Al", 0.8983, 0.2761, 0.7676], ["O", 0.6725, 0.3266, 0.5702], ["O", 0.3011, 0.6188, 0.7907], ["Sr", 0.8538, 0.334, 0.9389], ["O", 0.1246, 0.6037, 0.7], ["O", 0.6463, 0.5979, 0.8528], ["O", 0.442, 0.9477, 0.6852], ["Sr", 0.2556, 0.6344, 0.7432], ["O", 0.9169, 0.3428, 0.8004], ["O", 0.5557, 0.4414, 0.6438], ["Sr", 0.7324, 0.9516, 0.5916], ["O", 0.0105, 0.5214, 0.9659], ["Al", 0.3922, 0.342, 0.6627], ["Sr", 0.9033, 0.371, 0.711], ["O", 0.0893, 0.6362, 0.9058], ["O", 0.3076, 0.5968, 0.8666], ["Sr", 0.2048, 0.5343, 0.9365], ["Sr", 0.03, 0.1957, 0.8152], ["O", 0.984, 0.8331, 0.6787], ["Al", 0.7196, 0.6644, 0.8217], ["O", 0.5987, 0.9824, 0.8546], ["O", 0.3399, 0.4407, 0.6822], ["Sr", 0.8391, 0.3119, 0.6054], ["O", 0.1709, 0.7437, 0.8389], ["O", 0.2021, 0.8539, 0.967], ["O", 0.0522, 0.3945, 0.7487], ["O", 0.3488, 0.1344, 0.747], ["Sr", 0.7391, 0.6953, 0.6566], ["O", 0.6597, 0.3242, 0.9645], ["O", 0.3406, 0.6788, 0.9703], ["Sr", 0.0931, 0.9175, 0.8381], ["O", 0.4043, 0.5124, 0.7498], ["O", 0.0505, 0.9693, 0.7428], ["Sr", 0.3575, 0.685, 0.6758], ["O", 0.8322, 0.6748, 0.5681], ["O", 0.6389, 0.8172, 0.9687], ["O", 0.4719, 0.2544, 0.6812], ["Sr", 0.6141, 0.4937, 0.939], ["O", 0.2512, 0.2188, 0.6423], ["Al", 0.3282, 0.2122, 0.8092], ["O", 0.257, 0.195, 0.8414], ["O", 0.1758, 0.805, 0.7594], ["Sr", 0.4064, 0.5598, 0.6054], ["O", 0.1693, 0.369, 0.5697], ["Sr", 0.9907, 0.824, 0.6015], ["Sr", 0.1848, 0.2504, 0.7489], ["Sr", 0.0604, 0.6156, 0.7972], ["O", 0.3179, 0.1688, 0.5711], ["O", 0.2939, 0.3416, 0.7936], ["O", 0.5121, 0.2636, 0.8099], ["Sr", 0.6745, 0.5039, 0.5991], ["Sr", 0.1743, 0.6693, 0.6005], ["O", 0.4671, 0.4937, 0.9679], ["Al", 0.3982, 0.529, 0.7845], ["Sr", 0.4157, 0.0732, 0.6019], ["O", 0.9118, 0.1552, 0.8579], ["O", 0.6323, 0.7789, 0.6866], ["Sr", 0.1872, 0.1903, 0.9395], ["O", 0.902, 0.1124, 0.7722], ["O", 0.9172, 0.5727, 0.615], ["O", 0.8138, 0.6581, 0.966], ["O", 0.0022, 0.9931, 0.9651], ["Sr", 0.2528, 0.9987, 0.6674], ["O", 0.2049, 0.5393, 0.6362], ["Sr", 0.6784, 0.0306, 0.6622], ["Sr", 0.002, 0.7347, 0.7219], ["Sr", 0.4031, 0.7442, 0.8295], ["O", 0.5043, 0.5061, 0.5688], ["O", 0.5123, 0.9884, 0.9696], ["O", 0.7432, 0.2707, 0.7522], ["Sr", 0.8689, 0.9457, 0.7085], ["Sr", 0.3299, 0.8036, 0.8874], ["Al", 0.9623, 0.1541, 0.8912], ["O", 0.3429, 0.1691, 0.9676], ["Al", 0.2016, 0.9822, 0.7615], ["O", 0.7673, 0.6561, 0.74], ["Al", 0.4882, 0.8258, 0.9565], ["O", 0.7514, 0.2981, 0.8575], ["O", 0.9508, 0.9888, 0.8987], ["Sr", 0.6743, 0.176, 0.8134], ["O", 0.8942, 0.1329, 0.6246], ["Sr", 0.5557, 0.5546, 0.7135], ["O", 0.3514, 0.678, 0.5699], ["O", 0.8338, 0.6232, 0.8028], ["Al", 0.6269, 0.3329, 0.6591], ["Sr", 0.0844, 0.2989, 0.6597], ["O", 0.9737, 0.9895, 0.5699], ["O", 0.5748, 0.6253, 0.7987], ["Sr", 0.1224, 0.1867, 0.599], ["Sr", 0.5624, 0.3439, 0.8596], ["O", 0.5264, 0.994, 0.5701], ["Sr", 0.6581, 0.448, 0.7727], ["O", 0.8373, 0.859, 0.8258], ["O", 0.164, 0.8358, 0.5696], ["Sr", 0.8464, 0.8523, 0.775], ["O", 0.6264, 0.2124, 0.6354], ["O", 0.8826, 0.1603, 0.6905], ["O", 0.4542, 0.3057, 0.9046], ["O", 0.1548, 0.3419, 0.9667], ["Sr", 0.8078, 0.9745, 0.9396], ["Sr", 0.735, 0.8456, 0.869], ["Sr", 0.0228, 0.6299, 0.6583], ["Sr", 0.037, 0.5094, 0.8664], ["O", 0.662, 0.7375, 0.6161], ["O", 0.8308, 0.1614, 0.9669], ["Sr", 0.0176, 0.7543, 0.9396], ["Al", 0.7413, 0.141, 0.8692], ["O", 0.849, 0.1795, 0.5682], ["Sr", 0.466, 0.1147, 0.9384], ["O", 0.7915, 0.1395, 0.9024]]}, "structure_after_r2scan": {"lattice_angstrom": [[9.228, 5.328, 0.0], [-9.228, 5.328, 0.0], [0.0, 0.0, 51.01]], "sites_fractional": [["Si", 0.9995, 0.5008, 0.5298], ["Si", 0.1681, 0.8366, 0.539], ["Si", 0.9983, 0.998, 0.5388], ["Si", 0.1694, 0.3439, 0.5391], ["Si", 0.3381, 0.6671, 0.539], ["Si", 0.3318, 0.1687, 0.5403], ["Si", 0.498, 0.4994, 0.5383], ["Si", 0.6655, 0.8316, 0.5285], ["Si", 0.5083, 0.0021, 0.5391], ["Si", 0.6654, 0.3288, 0.5386], ["Si", 0.835, 0.6705, 0.5381], ["Si", 0.8343, 0.171, 0.5375], ["C", 0.1695, 0.6688, 0.526], ["C", 0.337, 0.002, 0.5269], ["C", 0.1645, 0.1697, 0.527], ["C", 0.3352, 0.5028, 0.525], ["C", 0.4989, 0.8332, 0.5245], ["C", 0.4999, 0.3332, 0.5262], ["C", 0.6668, 0.665, 0.5245], ["C", 0.8336, 0.0011, 0.525], ["C", 0.6684, 0.1673, 0.5247], ["C", 0.8316, 0.5009, 0.5253], ["C", 0.0018, 0.8349, 0.5253], ["C", 0.0011, 0.3348, 0.5243], ["Si", 0.1677, 0.6672, 0.4877], ["Si", 0.3343, 0.0016, 0.4893], ["Si", 0.1671, 0.1673, 0.4892], ["Si", 0.3335, 0.4998, 0.4884], ["Si", 0.4989, 0.8331, 0.4872], ["Si", 0.4987, 0.3319, 0.4889], ["Si", 0.6665, 0.6655, 0.4871], ["Si", 0.8339, 0.0007, 0.4873], ["Si", 0.666, 0.1667, 0.4882], ["Si", 0.8324, 0.4999, 0.4875], ["Si", 0.0011, 0.8344, 0.4885], ["Si", 0.0002, 0.3331, 0.4872], ["C", 0.1667, 0.5, 0.4756], ["C", 0.3333, 0.8333, 0.4756], ["C", 0.1667, 1.0, 0.4756], ["C", 0.3333, 0.3333, 0.4756], ["C", 0.5, 0.6667, 0.4756], ["C", 0.5, 0.1667, 0.4756], ["C", 0.6667, 0.5, 0.4756], ["C", 0.8333, 0.8333, 0.4756], ["C", 0.6667, 1.0, 0.4756], ["C", 0.8333, 0.3333, 0.4756], ["C", 0.0, 0.6667, 0.4756], ["C", 0.0, 0.1667, 0.4756], ["Si", 0.1667, 0.5, 0.4385], ["Si", 0.3333, 0.8333, 0.4385], ["Si", 0.1667, 1.0, 0.4385], ["Si", 0.3333, 0.3333, 0.4385], ["Si", 0.5, 0.6667, 0.4385], ["Si", 0.5, 0.1667, 0.4385], ["Si", 0.6667, 0.5, 0.4385], ["Si", 0.8333, 0.8333, 0.4385], ["Si", 0.6667, 1.0, 0.4385], ["Si", 0.8333, 0.3333, 0.4385], ["Si", 0.0, 0.6667, 0.4385], ["Si", 0.0, 0.1667, 0.4385], ["C", 0.1667, 0.6667, 0.4262], ["C", 0.3333, 0.0, 0.4262], ["C", 0.1667, 0.1667, 0.4262], ["C", 0.3333, 0.5, 0.4262], ["C", 0.5, 0.8333, 0.4262], ["C", 0.5, 0.3333, 0.4262], ["C", 0.6667, 0.6667, 0.4262], ["C", 0.8333, 0.0, 0.4262], ["C", 0.6667, 0.1667, 0.4262], ["C", 0.8333, 0.5, 0.4262], ["C", 0.0, 0.8333, 0.4262], ["C", 0.0, 0.3333, 0.4262], ["Si", 0.1667, 0.6667, 0.3891], ["Si", 0.3333, 0.0, 0.3891], ["Si", 0.1667, 0.1667, 0.3891], ["Si", 0.3333, 0.5, 0.3891], ["Si", 0.5, 0.8333, 0.3891], ["Si", 0.5, 0.3333, 0.3891], ["Si", 0.6667, 0.6667, 0.3891], ["Si", 0.8333, 0.0, 0.3891], ["Si", 0.6667, 0.1667, 0.3891], ["Si", 0.8333, 0.5, 0.3891], ["Si", 0.0, 0.8333, 0.3891], ["Si", 0.0, 0.3333, 0.3891], ["C", 1.0, 0.5, 0.3769], ["C", 0.1667, 0.8333, 0.3769], ["C", 0.0, 0.0, 0.3769], ["C", 0.1667, 0.3333, 0.3769], ["C", 0.3333, 0.6667, 0.3769], ["C", 0.3333, 0.1667, 0.3769], ["C", 0.5, 0.5, 0.3769], ["C", 0.6667, 0.8333, 0.3769], ["C", 0.5, 1.0, 0.3769], ["C", 0.6667, 0.3333, 0.3769], ["C", 0.8333, 0.6667, 0.3769], ["C", 0.8333, 0.1667, 0.3769], ["Si", 1.0, 0.5, 0.3398], ["Si", 0.1667, 0.8333, 0.3398], ["Si", 0.0, 0.0, 0.3398], ["Si", 0.1667, 0.3333, 0.3398], ["Si", 0.3333, 0.6667, 0.3398], ["Si", 0.3333, 0.1667, 0.3398], ["Si", 0.5, 0.5, 0.3398], ["Si", 0.6667, 0.8333, 0.3398], ["Si", 0.5, 1.0, 0.3398], ["Si", 0.6667, 0.3333, 0.3398], ["Si", 0.8333, 0.6667, 0.3398], ["Si", 0.8333, 0.1667, 0.3398], ["C", 0.1667, 0.6667, 0.3274], ["C", 0.3333, 0.0, 0.3274], ["C", 0.1667, 0.1667, 0.3274], ["C", 0.3333, 0.5, 0.3274], ["C", 0.5, 0.8333, 0.3274], ["C", 0.5, 0.3333, 0.3274], ["C", 0.6667, 0.6667, 0.3274], ["C", 0.8333, 0.0, 0.3274], ["C", 0.6667, 0.1667, 0.3274], ["C", 0.8333, 0.5, 0.3274], ["C", 0.0, 0.8333, 0.3274], ["C", 0.0, 0.3333, 0.3274], ["H", 0.1667, 0.6667, 0.3065], ["H", 0.3333, 0.0, 0.3065], ["H", 0.1667, 0.1667, 0.3065], ["H", 0.3333, 0.5, 0.3065], ["H", 0.5, 0.8333, 0.3065], ["H", 0.5, 0.3333, 0.3065], ["H", 0.6667, 0.6667, 0.3065], ["H", 0.8333, 0.0, 0.3065], ["H", 0.6667, 0.1667, 0.3065], ["H", 0.8333, 0.5, 0.3065], ["H", 0.0, 0.8333, 0.3065], ["H", 0.0, 0.3333, 0.3065], ["Si", 0.0027, 0.5029, 0.999], ["Si", 0.1747, 0.8388, 0.9991], ["Si", 0.0008, 0.9956, 0.9985], ["Si", 0.1621, 0.3311, 0.9992], ["Si", 0.3306, 0.6653, 0.0025], ["Si", 0.338, 0.1681, 0.9999], ["Si", 0.4914, 0.4981, 0.9991], ["Si", 0.6634, 0.8282, 0.0015], ["Si", 0.5018, 0.9981, 0.002], ["Si", 0.6673, 0.331, 0.9982], ["Si", 0.8286, 0.6636, 0.9985], ["Si", 0.8324, 0.1619, 0.9992], ["C", 0.1658, 0.6681, 0.0126], ["C", 0.3369, 0.0023, 0.0129], ["C", 0.1669, 0.1652, 0.0112], ["C", 0.3278, 0.4968, 0.0128], ["C", 0.4995, 0.8312, 0.014], ["C", 0.5028, 0.3356, 0.0115], ["C", 0.6633, 0.6625, 0.0121], ["C", 0.8336, 0.9965, 0.0117], ["C", 0.6682, 0.1666, 0.012], ["C", 0.8328, 0.4986, 0.0109], ["C", 0.0001, 0.83, 0.011], ["C", 0.9971, 0.3322, 0.0116], ["Si", 0.1658, 0.6668, 0.0493], ["Si", 0.3336, 0.0004, 0.0495], ["Si", 0.1665, 0.1663, 0.0487], ["Si", 0.3321, 0.4988, 0.0494], ["Si", 0.4999, 0.8329, 0.0502], ["Si", 0.5011, 0.3341, 0.0488], ["Si", 0.6661, 0.6655, 0.0491], ["Si", 0.8338, 0.9995, 0.049], ["Si", 0.6673, 0.1675, 0.0491], ["Si", 0.8331, 0.4996, 0.0485], ["Si", 0.9999, 0.8325, 0.0485], ["Si", 0.9994, 0.3333, 0.0488], ["C", 0.1667, 0.5, 0.0616], ["C", 0.3333, 0.8333, 0.0616], ["C", 0.1667, 1.0, 0.0616], ["C", 0.3333, 0.3333, 0.0616], ["C", 0.5, 0.6667, 0.0616], ["C", 0.5, 0.1667, 0.0616], ["C", 0.6667, 0.5, 0.0616], ["C", 0.8333, 0.8333, 0.0616], ["C", 0.6667, 1.0, 0.0616], ["C", 0.8333, 0.3333, 0.0616], ["C", 0.0, 0.6667, 0.0616], ["C", 0.0, 0.1667, 0.0616], ["Si", 0.1667, 0.5, 0.0987], ["Si", 0.3333, 0.8333, 0.0987], ["Si", 0.1667, 1.0, 0.0987], ["Si", 0.3333, 0.3333, 0.0987], ["Si", 0.5, 0.6667, 0.0987], ["Si", 0.5, 0.1667, 0.0987], ["Si", 0.6667, 0.5, 0.0987], ["Si", 0.8333, 0.8333, 0.0987], ["Si", 0.6667, 1.0, 0.0987], ["Si", 0.8333, 0.3333, 0.0987], ["Si", 0.0, 0.6667, 0.0987], ["Si", 0.0, 0.1667, 0.0987], ["C", 0.1667, 0.6667, 0.1111], ["C", 0.3333, 0.0, 0.1111], ["C", 0.1667, 0.1667, 0.1111], ["C", 0.3333, 0.5, 0.1111], ["C", 0.5, 0.8333, 0.1111], ["C", 0.5, 0.3333, 0.1111], ["C", 0.6667, 0.6667, 0.1111], ["C", 0.8333, 0.0, 0.1111], ["C", 0.6667, 0.1667, 0.1111], ["C", 0.8333, 0.5, 0.1111], ["C", 0.0, 0.8333, 0.1111], ["C", 0.0, 0.3333, 0.1111], ["Si", 0.1667, 0.6667, 0.1481], ["Si", 0.3333, 0.0, 0.1481], ["Si", 0.1667, 0.1667, 0.1481], ["Si", 0.3333, 0.5, 0.1481], ["Si", 0.5, 0.8333, 0.1481], ["Si", 0.5, 0.3333, 0.1481], ["Si", 0.6667, 0.6667, 0.1481], ["Si", 0.8333, 0.0, 0.1481], ["Si", 0.6667, 0.1667, 0.1481], ["Si", 0.8333, 0.5, 0.1481], ["Si", 0.0, 0.8333, 0.1481], ["Si", 0.0, 0.3333, 0.1481], ["C", 1.0, 0.5, 0.1603], ["C", 0.1667, 0.8333, 0.1603], ["C", 0.0, 0.0, 0.1603], ["C", 0.1667, 0.3333, 0.1603], ["C", 0.3333, 0.6667, 0.1603], ["C", 0.3333, 0.1667, 0.1603], ["C", 0.5, 0.5, 0.1603], ["C", 0.6667, 0.8333, 0.1603], ["C", 0.5, 1.0, 0.1603], ["C", 0.6667, 0.3333, 0.1603], ["C", 0.8333, 0.6667, 0.1603], ["C", 0.8333, 0.1667, 0.1603], ["Si", 1.0, 0.5, 0.1974], ["Si", 0.1667, 0.8333, 0.1974], ["Si", 0.0, 0.0, 0.1974], ["Si", 0.1667, 0.3333, 0.1974], ["Si", 0.3333, 0.6667, 0.1974], ["Si", 0.3333, 0.1667, 0.1974], ["Si", 0.5, 0.5, 0.1974], ["Si", 0.6667, 0.8333, 0.1974], ["Si", 0.5, 1.0, 0.1974], ["Si", 0.6667, 0.3333, 0.1974], ["Si", 0.8333, 0.6667, 0.1974], ["Si", 0.8333, 0.1667, 0.1974], ["C", 0.1667, 0.6667, 0.2098], ["C", 0.3333, 0.0, 0.2098], ["C", 0.1667, 0.1667, 0.2098], ["C", 0.3333, 0.5, 0.2098], ["C", 0.5, 0.8333, 0.2098], ["C", 0.5, 0.3333, 0.2098], ["C", 0.6667, 0.6667, 0.2098], ["C", 0.8333, 0.0, 0.2098], ["C", 0.6667, 0.1667, 0.2098], ["C", 0.8333, 0.5, 0.2098], ["C", 0.0, 0.8333, 0.2098], ["C", 0.0, 0.3333, 0.2098], ["H", 0.1667, 0.6667, 0.2308], ["H", 0.3333, 0.0, 0.2308], ["H", 0.1667, 0.1667, 0.2308], ["H", 0.3333, 0.5, 0.2308], ["H", 0.5, 0.8333, 0.2308], ["H", 0.5, 0.3333, 0.2308], ["H", 0.6667, 0.6667, 0.2308], ["H", 0.8333, 0.0, 0.2308], ["H", 0.6667, 0.1667, 0.2308], ["H", 0.8333, 0.5, 0.2308], ["H", 0.0, 0.8333, 0.2308], ["H", 0.0, 0.3333, 0.2308], ["O", 0.1924, 0.8312, 0.6272], ["O", 0.1742, 0.9958, 0.7977], ["Sr", 0.4968, 0.0721, 0.719], ["O", 0.4876, 0.8222, 0.9227], ["Sr", 0.3388, 0.3811, 0.8746], ["O", 0.7723, 0.4067, 0.6752], ["O", 0.1248, 0.2872, 0.9023], ["Al", 0.8649, 0.2221, 0.7659], ["O", 0.6758, 0.3243, 0.5699], ["O", 0.2464, 0.531, 0.7969], ["Sr", 0.8682, 0.3265, 0.9391], ["O", 0.102, 0.5622, 0.7034], ["O", 0.6057, 0.5526, 0.8563], ["O", 0.4227, 0.8988, 0.6836], ["Sr", 0.1945, 0.5591, 0.7485], ["O", 0.8945, 0.3353, 0.794], ["O", 0.5381, 0.4122, 0.6459], ["Sr", 0.7328, 0.9388, 0.5895], ["O", 0.0143, 0.5155, 0.9666], ["Al", 0.3737, 0.304, 0.6646], ["Sr", 0.8822, 0.3209, 0.7088], ["O", 0.0916, 0.5993, 0.9086], ["O", 0.3168, 0.5881, 0.8678], ["Sr", 0.2287, 0.5188, 0.9374], ["Sr", 0.0584, 0.2319, 0.811], ["O", 0.972, 0.8003, 0.6807], ["Al", 0.6839, 0.6221, 0.8254], ["O", 0.6118, 0.9718, 0.8557], ["O", 0.3146, 0.3856, 0.6873], ["Sr", 0.813, 0.2833, 0.6058], ["O", 0.1566, 0.7277, 0.8442], ["O", 0.2, 0.8578, 0.9676], ["O", 0.0235, 0.2957, 0.7466], ["O", 0.3256, 0.0729, 0.7472], ["Sr", 0.7279, 0.6649, 0.6572], ["O", 0.6691, 0.3222, 0.965], ["O", 0.3392, 0.6798, 0.9704], ["Sr", 0.071, 0.9112, 0.8449], ["O", 0.3863, 0.4993, 0.7512], ["O", 0.0253, 0.9357, 0.7468], ["Sr", 0.3396, 0.6395, 0.6793], ["O", 0.8226, 0.6673, 0.5692], ["O", 0.6409, 0.8172, 0.9692], ["O", 0.4572, 0.2148, 0.6819], ["Sr", 0.6158, 0.482, 0.9402], ["O", 0.2336, 0.1817, 0.6438], ["Al", 0.3221, 0.1666, 0.8095], ["O", 0.2598, 0.1802, 0.8412], ["O", 0.1395, 0.7547, 0.7636], ["Sr", 0.4015, 0.5668, 0.6056], ["O", 0.1676, 0.374, 0.5702], ["Sr", 0.9875, 0.812, 0.602], ["Sr", 0.2099, 0.2248, 0.7419], ["Sr", 0.027, 0.6007, 0.8036], ["O", 0.3212, 0.1678, 0.5721], ["O", 0.308, 0.2993, 0.79], ["O", 0.5013, 0.2011, 0.8111], ["Sr", 0.6566, 0.4803, 0.5987], ["Sr", 0.1401, 0.6251, 0.5981], ["O", 0.4675, 0.4954, 0.9676], ["Al", 0.3815, 0.4898, 0.786], ["Sr", 0.3885, 0.031, 0.6003], ["O", 0.9355, 0.1559, 0.8554], ["O", 0.6233, 0.735, 0.6904], ["Sr", 0.1858, 0.1731, 0.9409], ["O", 0.8267, 0.0589, 0.7823], ["O", 0.8947, 0.5515, 0.6167], ["O", 0.8136, 0.656, 0.9662], ["O", 0.0009, 0.9897, 0.9663], ["Sr", 0.2419, 0.9623, 0.6665], ["O", 0.187, 0.5097, 0.6372], ["Sr", 0.6563, 0.9757, 0.6575], ["Sr", 0.9817, 0.6989, 0.724], ["Sr", 0.384, 0.7139, 0.8286], ["O", 0.5032, 0.5114, 0.5696], ["O", 0.5102, 0.9835, 0.9699], ["O", 0.7216, 0.2222, 0.7476], ["Sr", 0.8582, 0.9173, 0.7086], ["Sr", 0.3218, 0.7853, 0.8884], ["Al", 0.9822, 0.1332, 0.8883], ["O", 0.3531, 0.173, 0.9681], ["Al", 0.1749, 0.9373, 0.7644], ["O", 0.7508, 0.6035, 0.7446], ["Al", 0.4906, 0.8236, 0.9568], ["O", 0.7709, 0.2889, 0.859], ["O", 0.9569, 0.9589, 0.8935], ["Sr", 0.6791, 0.1263, 0.8139], ["O", 0.8868, 0.1143, 0.6236], ["Sr", 0.5484, 0.5246, 0.7168], ["O", 0.3483, 0.6817, 0.5704], ["O", 0.7859, 0.5634, 0.808], ["Al", 0.6095, 0.2973, 0.659], ["Sr", 0.0621, 0.2578, 0.6585], ["O", 0.9754, 0.9834, 0.5704], ["O", 0.5445, 0.6084, 0.803], ["Sr", 0.1224, 0.1853, 0.5978], ["Sr", 0.5631, 0.3055, 0.8587], ["O", 0.5337, 0.994, 0.5701], ["Sr", 0.6582, 0.3898, 0.7752], ["O", 0.8119, 0.8098, 0.8304], ["O", 0.1638, 0.8286, 0.5706], ["Sr", 0.8193, 0.8189, 0.7797], ["O", 0.6007, 0.1741, 0.635], ["O", 0.8569, 0.112, 0.6872], ["O", 0.4682, 0.2882, 0.9045], ["O", 0.1521, 0.3296, 0.9671], ["Sr", 0.8128, 0.9619, 0.9396], ["Sr", 0.7069, 0.8123, 0.8717], ["Sr", 0.0143, 0.5998, 0.6587], ["Sr", 0.0423, 0.4796, 0.8691], ["O", 0.6345, 0.7503, 0.6231], ["O", 0.8282, 0.1494, 0.9671], ["Sr", 0.0202, 0.7204, 0.9415], ["Al", 0.7626, 0.1306, 0.8689], ["O", 0.8525, 0.1749, 0.5684], ["Sr", 0.474, 0.1151, 0.9389], ["O", 0.8156, 0.1218, 0.9014]]}, "definitions": "The barrier for holes is the channel's valence edge less the insulator's, and that for electrons is the insulator's conduction edge less the channel's. By our own rule, the glass's valence edge passes over one filled level for every 20 anions, which in oxides usually puts it 0.2 to 0.7 eV under the highest, and with nitrogen can put it further. Its conduction edge passes over up to as many empty levels that are spread over fewer than ten atoms.", "run_times": ["r²SCAN and HSE06 on the channel's crystal (8 atoms): 8 s on 16 vCPUs (Intel Xeon).", "melt, quench and vibrations of the glass with PET-MAD, 6 runs (105 atoms): 1,555 to 2,218 s each on 4 vCPUs (AMD EPYC).", "r²SCAN relaxation of the glass in the DFT code, 6 runs (105 atoms): 125 to 516 s each on 16 vCPUs (AMD EPYC, Intel Xeon).", "levels of the glass in the DFT code, once with HSE06 and twice with dielectric-dependent PBE0, 6 runs (105 atoms): 268 to 539 s each on 16 vCPUs (AMD EPYC, Intel Xeon).", "melt and quench of the insulator on the channel with PET-MAD, 10 runs (285 atoms): 1,040 to 2,829 s each on 16 vCPUs (AMD EPYC).", "r²SCAN relaxation of the stack in the DFT code, 10 runs (381 atoms): 298 to 1,256 s each on 16 vCPUs (Intel Xeon)."]}